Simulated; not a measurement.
{"formula": "AgZnPO4", "space_group": "P2_1/c", "property": "point defect", "of": {"defect": "Mn on Zn's site"}, "method": {"name": "r²SCAN supercell at one k-point, searched from several starting structures in PBEsol, corrected for its size, and set against HSE06's band edges", "program": "VASP 6.6.1, with our DFT code for the band edges and the permittivity, and pydefect 0.10.1 for the correction", "known_error": "Twenty-nine levels of Ti to Cu, nearly all in tetrahedral semiconductors, were 0.2 eV from measured ones on average, but both in gaps of over 3.5 eV were 0.8 too high; formation energies were 0.5 eV off for Schottky and Frenkel pairs, nearly all in halides, and a like calculation of neutral oxygen vacancies was 0.8 eV off."}, "notes": ["Charges from +3 to −1 were calculated, in a supercell of 112 atoms whose images lie 12.5 Å apart. There, at one mean-value k-point, away from Γ, VASP relaxed 29 defect structures with PBEsol, and then, with r²SCAN, the best at each charge that the defect held. A relaxation stops, often at its first step in the second functional, once it is predicted to gain under 4 meV more in the first or 8 meV in the second, and that gain is counted. One that runs out of steps may have up to 50 meV left. The size correction (after Kumagai and Oba) uses a static permittivity of 5.9 to 7.4 by axis.", "The remaining notes are on the crystal's structure and ground state.", "r²SCAN puts Cu's and Ag's filled d levels too high, so such a compound's gap is typically 0.8 to 1.5 eV too narrow, and can close."], "caution": "Some of these results are doubtful; see the notes after them.", "values": {"host_band_gap_eV": 3.59, "stable_charges": [1, 0], "further_charges_may_be_stable": true, "transition_levels": [{"charges": "+1/0", "above_valence_band_eV": 0.96, "below_conduction_band_eV": 2.64}], "formation_energy_with_fermi_level_at_valence_band_top_eV": {"+1": -0.35, "0": 0.6}, "formation_energy_with_fermi_level_in_mid_gap_eV": 0.6, "growth_for_these_energies": {"favours_the_defect": "most", "chemical_potentials_from_elements_at_0_K_eV": {"Mn": -3.7, "Zn": -2.53}, "in_equilibrium_with": ["elemental Ag", "solid MnPO₄ (structure by analogy)"]}, "unpaired_electrons": {"+1": 4, "0": 5}, "capture_of_a_carrier": {"charge_before": 1, "captures": "electron", "zero_phonon_line_eV": 2.64, "relaxation_energy_eV": 1.04, "mean_phonon_energy_meV": 82, "huang_rhys_factor": null, "classical_barrier_to_nonradiative_capture_eV": null, "emission_peak_if_radiative_eV": 1.6, "emission_width_at_300_K_eV": 0.72}}, "structure": {"cell": {"a": 5.119, "b": 10.447, "c": 8.871, "beta": 124.08}, "sites": [["Ag", "4e", 0.1705, 0.1058, 0.4843], ["Zn", "4e", 0.3429, 0.6579, 0.5262], ["P", "4e", 0.3853, 0.1059, 0.2066], ["O", "4e", 0.0709, 0.1221, 0.1905], ["O", "4e", 0.3509, 0.671, 0.1155], ["O", "4e", 0.351, 0.1645, 0.0377], ["O", "4e", 0.4771, 0.5371, 0.7237]], "relaxed_in": "r²SCAN", "starting_structure": "a measured one from the Crystallography Open Database"}, "ground_state": {"method": "r²SCAN", "program": "our DFT code", "energy_above_hull_meV_per_atom": 0, "magnetic_order": "none"}, "notes_on_the_results": {"notes": ["Aligned by the mean electrostatic potential, HSE06's valence-band top lies 0.90 eV below r²SCAN's, and its conduction-band bottom 0.47 eV above r²SCAN's, whose gap is 2.22 eV with the supercell's settings. Unless it is said below, a deep level stays put while those edges move, so its depth changes by that edge's shift.", "At a charge of +1, with four unpaired electrons and 94% of the atoms' spin on one Mn, it has 4 O at 1.91 Å, where Zn had 4 O at 1.94 Å. At a charge of 0, with five unpaired electrons and 96% of the atoms' spin on one Mn, it has 4 O at 2.03 Å, where Zn had 4 O at 1.94 Å.", "At a charge of +1 the defect can capture an electron from the conduction-band bottom, which frees 2.64 eV. The atoms then move, by 3.7 amu^½ Å in mass-weighted distance, and give 1.04 eV to phonons, so the emission peaks at 1.60 eV. Of that relaxation, 0.31 eV is the correction for the cell's size, mostly for the ions' polarisation beyond it. The motion and its forces are only those within the cell. By the forces that set off that motion, the phonons' mean energy is 82 meV. That makes the band 0.69 eV wide at half its height in the cold, and 0.72 eV at 300 K. The classical barrier to capture and the Huang–Rhys factor are too sensitive to the small forces that were left on the initial structure to be given. Any error in HSE06's gap passes into these energies. Stiff modes rule the phonons' mean energy, and far softer ones the atoms' motion, so a Huang–Rhys factor made from that energy couldn't be trusted. This isn't the light of a transition within Mn's own d or f shells, which wasn't calculated. In our tests in GaN, this method's emission peaks were 0.15 to 0.9 eV too low.", "Where Mn has a partly filled d or f shell, its levels are less sure, since r²SCAN misplaces such a shell. At a charge of +2 a state with three unpaired electrons lay lowest in PBEsol, but had some of its charge in a band. So the one that was kept, with one unpaired electron, may be an excited state, and that charge more stable than it seems.", "With the Fermi level at the valence-band top, the formation energy is 3.13 eV at a charge of +3, 0.88 eV at +2 and 9.22 eV at −1. By these runs those charges are never stable, and in a larger cell the defect may not keep them.", "O₂ is taken as no richer than at 1000 K and 1 bar, and all else is at 0 K. Elemental Mn is taken as antiferromagnetic, body-centred cubic δ-Mn. That came out below α-Mn, the real form at room temperature, in the collinear magnetic orders that we calculated. With the Fermi level less than 0.35 eV above the valence-band top its energy is below zero, so it would form until it had pushed the Fermi level back.", "Only the nearest neighbours are listed, so longer bonds may be left out. HSE06 often makes so wide a gap too narrow, by a few tenths of an eV or, in the widest, by over 2 eV, so levels may lie further from one edge or both than is given, and one just inside the true gap may be missed. The edges' error also passes into the formation energies of charged states, and of those with a shallow or localised carrier.", "The remaining notes are on the crystal's structure and ground state.", "An estimate puts this formula's other structure higher. It rests on a stored DFT result in our DFT code's r²SCAN+rVV10, shifted by a fit to the scale of our DFT code's r²SCAN. Only the shift depends on a structure that a learned potential relaxed."]}, "run_times": {"this_property": ["Our DFT code, r²SCAN single point (28 atoms, 36 k-points): 16 s on 4 vCPUs (Intel Xeon Platinum 8488C).", "Our DFT code, HSE06 single point with band energies (28 atoms, 45 k-points, bands at 3 k-points): 7.2 min on 16 vCPUs (Intel Xeon).", "Our DFT code, r²SCAN single point with band energies (28 atoms, 72 k-points, bands at 4 k-points): 6 s on 16 vCPUs (AMD EPYC).", "Our DFT code, r²SCAN DFPT Γ-point phonons, permittivity and Born charges with their ground state (28 atoms, 54 k-points, further k-points of its own for the field's response): 3.5 min on 16 vCPUs (AMD EPYC).", "pydefect, finite-size charge corrections, 32 runs: 2 to 4 s each on 4 vCPUs, summing to 75 s.", "Its runs, timed or not, include those on the perfect crystal, and any on an element, but not those behind its hull of competing phases."]}}